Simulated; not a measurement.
{"material": "amorphous B₄₅C₂₈Si₁₄N₁₃ at 1.925 g/cm³", "family": "covalent amorphous films", "design": {"base": "B", "second": "C", "second_percent": 28, "third": "N", "third_percent": 13, "fourth": "Si", "fourth_percent": 14, "packing": 68}, "nominal_atomic_percent": {"B": 45.0, "C": 28.0, "N": 13.0, "Si": 14.0}, "method": "One cell of this glass, which learned potentials quenched from the melt and DFT then relaxed. One cell's values scatter about the glass's. Springs hindered gas molecules from forming while it was hot, and where there is Si they also hinder any O from bonding to C or H. The density is an input. So fast a quench leaves far more dangling bonds than a real film has, and the composition may really crystallise or unmix. VASP then calculated the cells in r²SCAN+rVV10 at one k-point, without spin. A cell counts as relaxed if no force is over 0.15 eV/Å. A learned potential proposes how the ions follow a strain or a field, and directions in which it slides are pinned. That can leave one cell's modulus a fifth too high. The moduli are Voigt's averages, an upper bound. Neighbours are counted within 0.4 Å of the sum of their covalent radii but not across four-membered rings, and their means are over the atoms other than hydrogen. The mean bond length averages each kind of bond's median, and leaves out bonds to hydrogen. The formation energy is from the elements' crystals and molecules, whose runs had their own cutoff and k-meshes, with no correction. The electrons' responses are plain r²SCAN's. The spectrum is of independent electrons on a finer mesh, with the empty bands raised by HSE06's shift. The index is at 633 nm, from ε∞ in a finite field, with that spectrum's dispersion. A defect's absorption can pull a cell's index below √ε∞.", "check_against_measurements": {"summary": "Against measurements on deposited films, at their measured densities, this method's mean error, and its root-mean-square error in a change, were: Young's modulus 15% high and 31% (9 cases, and 4 with no value); index 31% high and 76% (10 cases, and 7 with no value); dielectric constant κ 4% low and 23% (13 cases, and 1 with no value). Over amorphous materials of all sorts, they were 1% high and 2% for 50 bond lengths, and 1% high and 13% for 53 coordination numbers. The index did no better than predicting no change. No formation energy or thermal conductivity was compared.", "properties": {"Young's modulus": {"bar": "missed, with an error in a change of 31%, against a bar of 22% and 143% for predicting no change", "least_change_taken_as_resolved": "37%"}, "dielectric constant κ": {"bar": "missed, with an error in a change of 23%, against a bar of 15% and 40% for predicting no change", "least_change_taken_as_resolved": "27%"}, "mean bond length": {"bar": "missed, with an error in a change of 2.7% among films, against a bar of 2% and 22% for predicting no change", "least_change_taken_as_resolved": "4%"}, "mean coordination number": {"bar": "missed, with an error in a change of 13% (15% among films), against a bar of 10% and 69% for predicting no change", "least_change_taken_as_resolved": "17%"}}, "failed": {"refractive index": "an error in a change of 76%, against a bar of 3.5% and 18% for predicting no change"}}, "atoms_in_the_cell": {"B": 45, "C": 28, "N": 13, "Si": 14}, "density_g_per_cm3": 1.925, "youngs_modulus_gpa": 159.506, "mean_coordination": 3.44, "mean_bond_length_angstrom": 1.686, "formation_energy_ev_per_atom": -0.031, "pressure_gpa": -4.452, "bulk_modulus_gpa": 97.329, "shear_modulus_gpa": 65.006, "hse06_gap_between_levels_at_gamma_ev": 0.288, "failures": ["It gave no response to a field. Its gap in r²SCAN is under 0.25 eV, which is too narrow for a finite field."], "structure_from_the_learned_potential": {"cubic_cell_side_angstrom": 10.644, "positions_angstrom": {"B": [[9.942, 3.65, 1.618], [6.063, 10.599, 3.297], [4.157, 1.072, 4.463], [3.431, 4.587, 2.974], [4.99, 3.602, 4.661], [2.039, 10.601, 4.104], [10.118, 7.851, 3.31], [2.912, 4.211, 5.555], [9.479, 6.881, 10.176], [1.511, 5.336, 1.377], [2.312, 6.485, 9.929], [2.524, 6.889, 7.444], [9.612, 5.944, 2.24], [1.323, 8.459, 3.482], [9.97, 9.617, 10.101], [6.28, 1.748, 3.387], [0.209, 2.902, 9.293], [8.764, 9.95, 1.963], [3.069, 7.963, 5.037], [5.06, 7.533, 2.377], [8.482, 2.751, 10.447], [0.467, 3.619, 6.683], [8.261, 7.578, 1.822], [8.546, 0.788, 6.447], [0.268, 9.929, 2.07], [3.939, 9.473, 3.105], [9.926, 9.686, 7.432], [0.397, 1.811, 3.057], [1.833, 2.375, 5.087], [4.212, 5.789, 6.169], [0.473, 7.706, 8.678], [10.065, 1.324, 0.779], [7.089, 2.034, 8.281], [0.618, 7.651, 0.714], [4.14, 5.215, 0.505], [0.563, 7.873, 5.96], [7.518, 0.735, 3.998], [1.0, 4.215, 3.601], [5.717, 3.866, 2.051], [2.661, 6.17, 4.997], [4.26, 5.557, 8.666], [9.37, 1.042, 8.828], [6.087, 1.559, 5.903], [2.346, 2.855, 7.93], [5.144, 3.643, 7.293]], "C": [[2.714, 1.154, 4.844], [7.064, 2.418, 9.806], [8.817, 6.469, 0.888], [8.544, 1.762, 7.672], [9.786, 1.95, 10.022], [0.153, 8.403, 4.57], [10.478, 8.119, 10.066], [1.973, 7.247, 6.022], [7.277, 0.599, 5.575], [2.675, 9.074, 3.933], [6.233, 2.44, 2.092], [0.712, 0.276, 3.279], [8.631, 10.392, 3.491], [8.826, 6.967, 3.195], [2.937, 4.557, 1.432], [0.5, 8.341, 2.134], [1.868, 3.347, 6.451], [2.366, 4.848, 4.161], [9.943, 10.415, 0.895], [4.531, 4.252, 5.982], [10.387, 8.154, 7.305], [1.685, 3.168, 9.289], [0.164, 4.852, 2.29], [5.008, 4.447, 3.339], [5.687, 4.719, 0.715], [4.157, 6.847, 4.998], [4.692, 8.769, 1.868], [5.785, 2.147, 7.325]], "N": [[0.875, 2.815, 4.013], [5.149, 4.414, 8.526], [4.659, 10.611, 3.671], [5.373, 2.119, 4.64], [1.498, 6.486, 0.514], [8.7, 3.773, 0.793], [10.358, 2.264, 1.851], [3.64, 5.879, 9.951], [3.794, 6.216, 7.509], [9.73, 10.281, 8.792], [7.795, 8.904, 1.473], [1.769, 7.044, 8.689], [9.692, 10.512, 6.237]], "Si": [[7.641, 5.109, 0.302], [7.717, 7.043, 4.687], [9.507, 3.48, 7.763], [5.439, 6.255, 3.818], [4.046, 1.697, 8.1], [8.906, 7.018, 6.877], [4.184, 1.426, 10.403], [2.739, 3.117, 0.163], [10.101, 10.117, 4.557], [6.275, 9.706, 1.575], [8.626, 5.603, 8.717], [7.23, 9.504, 4.586], [6.331, 1.311, 0.635], [5.556, 3.512, 9.951]]}}, "structure_relaxed_by_dft": {"cubic_cell_side_angstrom": 10.644, "positions_angstrom": {"B": [[9.959, 3.666, 1.591], [6.06, 10.528, 3.291], [4.173, 1.051, 4.49], [3.402, 4.596, 2.994], [4.943, 3.586, 4.677], [2.038, 10.621, 4.07], [10.163, 7.865, 3.326], [2.894, 4.122, 5.542], [9.503, 6.846, 10.201], [1.489, 5.339, 1.377], [2.29, 6.486, 9.933], [2.518, 6.882, 7.44], [9.602, 5.943, 2.247], [1.331, 8.49, 3.479], [9.966, 9.618, 10.1], [6.234, 1.75, 3.408], [0.222, 2.931, 9.258], [8.821, 9.973, 1.953], [3.078, 7.997, 5.077], [5.055, 7.509, 2.384], [8.499, 2.767, 10.43], [0.46, 3.502, 6.675], [8.305, 7.599, 1.842], [8.555, 0.811, 6.439], [0.279, 9.95, 2.066], [3.957, 9.475, 3.097], [9.925, 9.697, 7.434], [0.424, 1.833, 3.025], [1.84, 2.38, 5.045], [4.208, 5.763, 6.197], [0.458, 7.712, 8.668], [10.111, 1.34, 0.742], [7.066, 2.051, 8.282], [0.597, 7.667, 0.708], [4.143, 5.252, 0.539], [0.555, 7.896, 5.961], [7.52, 0.702, 3.964], [0.978, 4.234, 3.586], [5.699, 3.859, 2.077], [2.621, 6.207, 4.958], [4.226, 5.528, 8.691], [9.382, 1.058, 8.827], [6.097, 1.575, 5.919], [2.402, 2.855, 7.952], [5.046, 3.571, 7.333]], "C": [[2.719, 1.16, 4.821], [7.091, 2.455, 9.804], [8.795, 6.473, 0.901], [8.528, 1.755, 7.68], [9.808, 1.973, 10.001], [0.178, 8.439, 4.578], [10.451, 8.109, 10.05], [1.954, 7.263, 6.015], [7.301, 0.64, 5.555], [2.693, 9.081, 3.942], [6.223, 2.424, 2.111], [0.728, 0.297, 3.253], [8.665, 10.396, 3.484], [8.875, 6.984, 3.225], [2.923, 4.566, 1.461], [0.5, 8.361, 2.13], [1.88, 3.329, 6.467], [2.323, 4.881, 4.174], [9.969, 10.437, 0.876], [4.479, 4.218, 6.004], [10.37, 8.149, 7.299], [1.706, 3.193, 9.312], [0.157, 4.872, 2.287], [4.977, 4.444, 3.359], [5.686, 4.744, 0.741], [4.116, 6.837, 5.012], [4.727, 8.768, 1.883], [5.8, 2.153, 7.329]], "N": [[0.869, 2.832, 3.987], [5.09, 4.373, 8.56], [4.658, 10.619, 3.663], [5.365, 2.12, 4.659], [1.457, 6.494, 0.518], [8.692, 3.772, 0.804], [10.412, 2.283, 1.809], [3.628, 5.891, 9.979], [3.789, 6.204, 7.514], [9.716, 10.285, 8.79], [7.856, 8.922, 1.471], [1.752, 7.043, 8.679], [9.719, 10.544, 6.24]], "Si": [[7.621, 5.112, 0.335], [7.725, 7.064, 4.702], [9.493, 3.439, 7.715], [5.435, 6.245, 3.837], [3.974, 1.458, 7.965], [8.875, 7.003, 6.916], [4.191, 1.432, 10.359], [2.774, 3.117, 0.173], [10.133, 10.157, 4.557], [6.309, 9.719, 1.529], [8.684, 5.529, 8.744], [7.249, 9.504, 4.59], [6.347, 1.332, 0.618], [5.533, 3.491, 9.983]]}}, "run_times": ["melt and quenches on learned NEPs in LAMMPS, and an anneal on PET-MAD-S 1.6, 6 runs (100 atoms): 4,267 to 4,851 s each on 4 vCPUs (AMD EPYC).", "r²SCAN+rVV10 relaxation in VASP, 6 runs (100 atoms): 500 to 1,047 s each on 16 vCPUs (AMD EPYC).", "r²SCAN response to a field in VASP, 2 runs (100 atoms): 644 to 1,962 s each on 16 vCPUs (AMD EPYC, Intel Xeon).", "r²SCAN response to a field in VASP (again, by damped steps, as the Born charges had missed their sum rule), with no result: 5,460 s on 16 vCPUs (Intel Xeon).", "r²SCAN+rVV10 elastic constants in VASP, 6 runs (100 atoms): 838 to 1,247 s each on 16 vCPUs (AMD EPYC, Intel Xeon).", "HSE06 levels in VASP, 4 runs (100 atoms): 89 to 106 s each on 16 vCPUs (AMD EPYC, Intel Xeon).", "r²SCAN optical spectrum in VASP, 4 runs (100 atoms): 319 to 674 s each on 16 vCPUs (AMD EPYC).", "r²SCAN response to a field in VASP (again, by damped steps, as the Born charges had missed their sum rule) (100 atoms): 3,719 s on 16 vCPUs (Intel Xeon).", "r²SCAN+rVV10 force constants in VASP (100 atoms): 421 s on 16 vCPUs (Intel Xeon).", "r²SCAN response to a field in VASP, with no result, 2 runs: 48 to 86 s each on 16 vCPUs (AMD EPYC, Intel Xeon)."]}